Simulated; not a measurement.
{"material": "amorphous Al₆₉Ta₁₃Zr₁₀Sc₈ oxide", "family": "amorphous high-κ oxides", "design": {"base": "Al", "second": "Sc", "second_percent": 8, "third": "Ta", "third_percent": 13, "fourth": "Zr", "fourth_percent": 10, "nitrogen": 0}, "nominal_atomic_percent": {"Al": 25.75, "O": 62.69, "Sc": 2.99, "Ta": 4.85, "Zr": 3.73}, "method": "One cell of this glass, which learned potentials quenched from the melt and DFT then relaxed. One cell's values scatter about the glass's. Springs kept the hot anions from pairing. So fast a quench leaves more disorder than a real glass has, and the composition may really crystallise or unmix. VASP then calculated the cells in r²SCAN+rVV10 at one k-point, without spin. A cell counts as relaxed if no force is over 0.15 eV/Å. A learned potential proposes how the ions follow a strain or a field, and directions in which it slides are pinned. That can leave one cell's modulus a fifth too high. The moduli are Voigt's averages, an upper bound. Neighbours are counted within 1.32 times the cation's usual distance to its three nearest anions, and their means are over the cations. The mean bond length averages each kind of bond's median. The formation energy is from the elements' crystals and molecules, whose runs had their own cutoff and k-meshes, with no correction. The electrons' responses are plain r²SCAN's. The spectrum is of independent electrons on a finer mesh, with the empty bands raised by HSE06's shift. Tauc's line is fitted where α is 30,000 to 200,000 per cm, and no gap is given where it ends well below the cells' lowest transitions. The index is at 633 nm, from ε∞ in a finite field, with that spectrum's dispersion.", "check_against_measurements": {"summary": "Against measurements on dense films and bulk glasses of oxides and oxynitrides, this method's mean error, and its root-mean-square error in a change, were: density 1% low and 5% (45 cases); Young's modulus 18% low and 21% (29 cases); index 1% high and 3% (34 cases); dielectric constant κ 3% low and 37% (76 cases); Tauc gap 13% low and 23% (31 cases, and 1 with no value). Over amorphous materials of all sorts, they were 1% high and 2% for 50 bond lengths, and 1% high and 13% for 53 coordination numbers. No formation energy or thermal conductivity was compared.", "properties": {"density": {"bar": "met", "least_change_taken_as_resolved": "12%"}, "Young's modulus": {"bar": "missed, with an error in a change of 21% (23% among films), against a bar of 11% and 64% for predicting no change", "least_change_taken_as_resolved": "26%"}, "refractive index": {"bar": "missed, with an error in a change of 4.1% among films, against a bar of 3.5% and 19% for predicting no change", "least_change_taken_as_resolved": "7%"}, "dielectric constant κ": {"bar": "missed, with an error in a change of 37% (45% among films), against a bar of 15% and 90% for predicting no change", "least_change_taken_as_resolved": "57%"}, "Tauc gap": {"bar": "missed, with an error in a change of 23%, against a bar of 9% and 39% for predicting no change", "least_change_taken_as_resolved": "26%"}, "mean bond length": {"bar": "missed, with an error in a change of 2.7% among films, against a bar of 2% and 22% for predicting no change", "least_change_taken_as_resolved": "4%"}, "mean coordination number": {"bar": "missed, with an error in a change of 13% (15% among films), against a bar of 10% and 69% for predicting no change", "least_change_taken_as_resolved": "17%"}}}, "atoms_in_the_cell": {"Al": 26, "O": 62, "Sc": 3, "Ta": 5, "Zr": 3}, "density_g_per_cm3": 4.344, "youngs_modulus_gpa": 143.746, "mean_coordination": 5.0, "mean_bond_length_angstrom": 1.888, "formation_energy_ev_per_atom": -3.285, "static_dielectric_constant": 12.3, "refractive_index": 1.832, "tauc_gap_ev": 5.058, "bulk_modulus_gpa": 115.113, "shear_modulus_gpa": 55.635, "electronic_dielectric_constant": 3.276, "hse06_gap_between_levels_at_gamma_ev": 5.325, "failures": [], "structure_from_the_learned_potential": {"cubic_cell_side_angstrom": 10.5, "positions_angstrom": {"Al": [[0.79, 6.775, 0.339], [9.227, 5.438, 2.28], [7.118, 0.662, 7.794], [4.202, 7.465, 6.62], [4.63, 10.26, 1.245], [1.013, 4.849, 4.235], [1.427, 8.491, 8.406], [3.991, 4.596, 4.575], [4.468, 7.212, 3.974], [7.387, 2.803, 2.391], [3.4, 5.577, 1.924], [1.561, 7.98, 3.25], [8.902, 0.272, 1.736], [7.2, 0.686, 4.645], [5.583, 7.461, 0.62], [7.169, 6.408, 6.44], [6.496, 3.643, 8.256], [4.108, 2.317, 2.663], [9.518, 1.767, 6.332], [3.711, 7.041, 9.353], [6.793, 5.786, 3.371], [3.43, 4.433, 7.861], [8.892, 9.081, 9.797], [7.359, 3.525, 5.456], [4.013, 10.148, 4.322], [6.503, 8.6, 8.325]], "O": [[2.429, 9.574, 3.441], [2.132, 1.936, 2.882], [7.723, 4.502, 2.479], [7.467, 2.369, 4.119], [7.889, 9.784, 8.562], [9.766, 0.257, 10.224], [6.934, 5.197, 5.108], [8.041, 0.741, 6.239], [5.779, 2.516, 1.9], [8.421, 9.209, 1.002], [3.947, 6.095, 7.916], [9.605, 5.967, 0.591], [5.492, 0.535, 5.147], [7.056, 6.591, 0.897], [0.5, 8.598, 6.95], [8.567, 6.738, 3.226], [0.585, 2.642, 0.207], [8.358, 7.615, 5.912], [10.272, 6.028, 6.813], [4.872, 0.92, 10.383], [1.733, 4.337, 8.282], [3.139, 7.179, 2.827], [7.406, 2.123, 8.729], [5.183, 8.197, 9.533], [0.156, 0.275, 2.203], [5.629, 10.192, 7.839], [0.893, 6.612, 4.38], [4.426, 0.529, 2.781], [3.649, 1.448, 7.691], [4.082, 6.174, 5.365], [6.186, 7.448, 3.726], [1.977, 7.17, 9.53], [5.969, 7.586, 6.971], [2.575, 4.623, 3.488], [3.249, 8.508, 7.813], [4.757, 3.668, 8.743], [1.717, 10.155, 9.005], [4.97, 5.378, 3.093], [7.216, 5.261, 7.836], [1.763, 5.481, 1.094], [7.916, 10.331, 3.282], [4.155, 8.592, 5.106], [0.028, 1.192, 5.054], [0.893, 8.083, 1.589], [4.561, 2.935, 4.238], [2.924, 0.861, 5.145], [3.586, 3.765, 6.228], [10.454, 4.367, 2.913], [7.884, 7.473, 9.102], [8.439, 1.92, 1.305], [3.567, 3.512, 1.33], [8.901, 3.431, 6.227], [6.851, 4.223, 10.113], [0.193, 8.964, 4.258], [10.285, 2.155, 7.869], [6.126, 2.837, 6.576], [5.671, 8.903, 1.589], [0.905, 3.923, 5.684], [3.122, 9.734, 0.488], [9.381, 4.402, 9.061], [4.246, 6.33, 0.451], [10.493, 8.333, 9.737]], "Sc": [[7.539, 8.395, 2.607], [5.104, 2.975, 0.106], [1.461, 3.561, 1.636]], "Ta": [[4.304, 1.96, 6.018], [0.114, 4.271, 7.359], [10.186, 7.667, 5.606], [8.024, 5.688, 9.818], [1.23, 0.547, 3.82]], "Zr": [[3.811, 10.344, 8.886], [9.469, 2.244, 9.772], [1.073, 9.826, 0.461]]}}, "structure_relaxed_by_dft": {"cubic_cell_side_angstrom": 10.475, "positions_angstrom": {"Al": [[0.787, 6.756, 0.333], [9.231, 5.433, 2.302], [7.076, 0.683, 7.768], [4.17, 7.454, 6.598], [4.627, 10.232, 1.223], [1.029, 4.825, 4.232], [1.404, 8.47, 8.374], [3.991, 4.581, 4.571], [4.466, 7.191, 3.953], [7.379, 2.81, 2.392], [3.396, 5.547, 1.913], [1.569, 7.956, 3.234], [8.88, 0.276, 1.704], [7.186, 0.686, 4.624], [5.579, 7.437, 0.632], [7.137, 6.406, 6.441], [6.497, 3.638, 8.253], [4.088, 2.302, 2.652], [9.503, 1.744, 6.323], [3.702, 7.039, 9.336], [6.778, 5.769, 3.375], [3.431, 4.423, 7.85], [8.85, 9.058, 9.756], [7.344, 3.513, 5.459], [4.012, 10.12, 4.289], [6.452, 8.605, 8.303]], "O": [[2.444, 9.551, 3.394], [2.149, 1.917, 2.857], [7.724, 4.507, 2.483], [7.444, 2.373, 4.115], [7.832, 9.776, 8.54], [9.712, 0.253, 10.2], [6.916, 5.184, 5.114], [8.017, 0.739, 6.223], [5.771, 2.522, 1.907], [8.388, 9.181, 0.991], [3.92, 6.093, 7.896], [9.593, 5.944, 0.609], [5.481, 0.528, 5.119], [7.056, 6.578, 0.946], [0.498, 8.538, 6.904], [8.604, 6.733, 3.275], [0.629, 2.561, 0.21], [8.312, 7.621, 5.924], [10.218, 5.984, 6.733], [4.859, 0.928, 10.347], [1.734, 4.329, 8.272], [3.139, 7.153, 2.807], [7.402, 2.123, 8.726], [5.167, 8.185, 9.527], [0.15, 0.285, 2.181], [5.574, 10.206, 7.802], [0.9, 6.59, 4.352], [4.427, 0.53, 2.757], [3.554, 1.503, 7.685], [4.067, 6.161, 5.348], [6.187, 7.429, 3.725], [1.975, 7.174, 9.519], [5.931, 7.577, 6.961], [2.581, 4.599, 3.472], [3.233, 8.51, 7.788], [4.762, 3.671, 8.728], [1.668, 10.136, 8.974], [4.969, 5.358, 3.091], [7.201, 5.255, 7.834], [1.753, 5.462, 1.092], [7.901, 10.319, 3.256], [4.137, 8.57, 5.082], [0.019, 1.198, 5.027], [0.88, 8.059, 1.581], [4.537, 2.91, 4.235], [2.913, 0.835, 5.133], [3.605, 3.766, 6.219], [10.434, 4.332, 2.924], [7.83, 7.467, 9.098], [8.436, 1.94, 1.304], [3.559, 3.513, 1.326], [8.888, 3.414, 6.222], [6.849, 4.216, 10.111], [0.219, 8.959, 4.221], [10.276, 2.144, 7.854], [6.127, 2.807, 6.582], [5.661, 8.88, 1.599], [0.943, 3.875, 5.67], [3.108, 9.725, 0.473], [9.374, 4.394, 9.047], [4.251, 6.295, 0.442], [10.445, 8.302, 9.7]], "Sc": [[7.549, 8.37, 2.61], [5.098, 2.973, 0.113], [1.46, 3.534, 1.637]], "Ta": [[4.291, 1.946, 6.011], [0.124, 4.24, 7.328], [10.132, 7.636, 5.553], [8.012, 5.684, 9.813], [1.228, 0.525, 3.809]], "Zr": [[3.746, 10.363, 8.853], [9.455, 2.249, 9.763], [1.062, 9.806, 0.464]]}}, "run_times": ["melt and quench on the learned potential PET-MAD-S 1.6 (with VASP's single points, to correct its pressure), 6 runs (99 to 102 atoms): 8,075 to 8,528 s each on 4 vCPUs (AMD EPYC).", "r²SCAN+rVV10 relaxation in VASP, 6 runs (99 to 102 atoms): 327 to 1,698 s each on 16 vCPUs (AMD EPYC).", "r²SCAN response to a field in VASP, 4 runs (99 to 102 atoms): 1,435 to 2,393 s each on 16 vCPUs (AMD EPYC).", "r²SCAN+rVV10 force constants in VASP, 4 runs (99 to 102 atoms): 698 to 864 s each on 16 vCPUs (AMD EPYC).", "r²SCAN+rVV10 elastic constants in VASP, 6 runs (99 to 102 atoms): 696 to 1,580 s each on 16 vCPUs (AMD EPYC, Intel Xeon).", "HSE06 levels in VASP, 4 runs (99 to 102 atoms): 145 to 694 s each on 16 vCPUs (AMD EPYC).", "r²SCAN optical spectrum in VASP, 4 runs (99 to 102 atoms): 591 to 771 s each on 16 vCPUs (AMD EPYC, Intel Xeon)."]}